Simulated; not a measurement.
{"formula": "BaSnO3", "space_group": "Pm-3m", "property": "refractive index and optical absorption", "method": {"name": "r²SCAN by independent particles, moved to HSE06's gap, without excitons, local fields, phonons or spin–orbit coupling", "program": "dft", "known_error": "In our tests on 54 crystals with direct gaps over 1.2 eV, it missed the refractive index measured below the gap by 3% on average, while Abbe numbers were about a quarter too high, and absorption near the edge was often only half the measured."}, "notes": ["The onsets share the error of HSE06's gap. In our tests on 31 oxides and halides of Zn, Cd, Ga, In, Ge, Sn or Sb, HSE06's gap was nearly always narrower than the measured one, by 0.55 eV on average.", "The remaining notes are on the crystal's structure and ground state.", "The gap of an oxide of Zn, Cd, In or tetravalent Sn in r²SCAN is often half the real one."], "caution": "Some of these results are doubtful; see the notes after them.", "values": {"refractive_index_at_long_wavelengths": 2.0, "electronic_permittivity": 4.01, "refractive_index_at_589_nm": 2.06, "abbe_number": null, "onset_of_direct_absorption_at_1_per_μm_eV": 2.97, "onset_above_band_gap_eV": 0.46, "onset_of_direct_absorption_at_10_per_μm_eV": 5.55, "direct_absorption_at_589_nm_per_μm": 0, "efficiency_of_an_ideal_solar_cell_0.5_μm_thick_by_direct_absorption_percent": 4.0}, "measured": ["The measured electronic permittivity is about 4.3, for light of 0.75 eV, at room temperature, by spectroscopic ellipsometry, on a single crystal (Luo et al., arXiv:1204.4657, 2012).", "Measured: electronic permittivity 4.3 (cubic perovskite, single crystal, 300 K, spectroscopic ellipsometry).", "Measured: electronic permittivity 3.39 (cubic perovskite, single crystal, melt-grown, ellipsometry).", "Measured: refractive index 2.07.", "Measured: refractive index 2.35 (single crystal, at 355 nm, melt-grown, ellipsometry)."], "structure": {"cell": {"a": 4.131}, "sites": [["Ba", "1a", 0, 0, 0], ["Sn", "1b", 0.5, 0.5, 0.5], ["O", "3c", 0, 0.5, 0.5]], "relaxed_in": "r²SCAN", "starting_structure": "a calculated one from the Open Quantum Materials Database"}, "ground_state": {"method": "r²SCAN", "program": "dft", "energy_above_hull_meV_per_atom": 0, "magnetic_order": "none"}, "notes_on_the_results": {"notes": ["Every transition is moved up by 0.91 eV, which makes the least direct gap 2.95 eV, as in HSE06. The band gap in HSE06 is 2.51 eV, and without phonons nothing is absorbed between the two.", "The transition across r²SCAN's least direct gap, at Γ, is allowed: its Kane energy 2|p|²/m is 5.68 eV, as a mean over polarisations. That is summed over the 3 transitions within about 0.03 eV of the lowest.", "Up to 10 eV, the mean ε₂, smoothed, has a peak of 5.7 at 8.9 eV.", "The index rises by 0.0518 from 656 to 486 nm, for an Abbe number of 20.4, which doesn't count, since with phonons the crystal would absorb some of that light across its indirect gap.", "Sunlight (AM1.5G) offers 6.0 mA/cm² above the band gap of 2.51 eV, of which a film 500 nm thick on a mirror, with no reflection at its front, absorbs 2.0 by direct transitions. With only the radiative loss of a perfect absorber with that gap, a film's efficiency would be 4.0%. With so indirect a gap a real film also absorbs with a phonon's help, as silicon does, and could be far more efficient.", "Spin–orbit coupling, which is left out, narrows the least direct gap by 0.05 eV, and may move the onsets by as much.", "The remaining notes are on the crystal's structure and ground state.", "The crystal's relaxation began in space group Imma with 10 atoms in the primitive cell, and ended within 0.03 Å of the higher symmetry of space group Pm-3m."]}, "run_times": {"this_property": ["HSE06 single point (5 atoms, 128 k-points): 4 s on 16 vCPUs (AMD EPYC).", "r²SCAN single point with independent-particle optics, 2 runs (5 atoms, 256 k-points): 2 s (1 k-point for the optics, 13 empty bands) and 15 s (21 empty bands) on 4 vCPUs (AMD EPYC).", "Together these used 2.2 vCPU-minutes."]}}